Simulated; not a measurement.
{"formula": "Cd2Ge2As3P", "space_group": "C2", "property": "second-order optical susceptibility", "method": {"name": "r²SCAN perturbation theory to third order, for the electrons at low frequency with the ions held, on the structure from r²SCAN+rVV10", "program": "The DFT code, with our own scripts for the figures over directions", "known_error": "The error of these figures isn't known, since our tests against measurement counted no such run."}, "notes": ["The response has local fields but no excitons, and keeps r²SCAN's own gap, which is about 0.5 eV on its k-mesh, though a mesh can miss the band edges.", "A direction in square brackets is a lattice vector's."], "caution": "Some of these results are doubtful; see the notes after them.", "structure": {"cell": {"a": 12.538, "b": 5.921, "c": 5.879, "beta": 117.47}, "sites": [["Cd", "4c", 0.1205, 0, 0.8608], ["Ge", "4c", 0.1236, 0.5125, 0.3781], ["As", "2a", 0, 0.2878, 0], ["As", "4c", 0.2505, 0.2608, 0.7244], ["P", "2b", 0, 0.7225, 0.5]], "relaxed_in": "r²SCAN+rVV10", "starting_structure": "a calculated one from the Open Quantum Materials Database"}, "values": {"powder_d_pm_per_V": null, "largest_d_with_pump_and_harmonic_polarised_alike_pm_per_V": null}, "ground_state": {"method": "r²SCAN+rVV10", "program": "dft", "energy_above_hull_meV_per_atom": 2, "magnetic_order": "none"}, "notes_on_the_results": {"notes": ["This run failed a check, so its figures are only in these notes, as calculated, and aren't given as values. In r²SCAN+rVV10 the least direct gap is only 0.44 eV, which is too small for us to rely on a response of third order.", "d = χ⁽²⁾/2 in pm/V, with x along a, y along b and z normal to both: d₁₆ = +204, d₂₃ = −193, d₁₄ = −150, d₂₂ = +12.9, and symmetry gives the rest.", "Kurtz and Perry's root mean square over orientations, as for a powder, is 210 pm/V. With the pump and its harmonic polarised alike, d reaches 296 pm/V, along [1 2 −1].", "The electrons' refractive index at low frequency is 3.600 for light polarised along b; 3.608 at θ = 33° from z and φ = 180° from x; 3.704 at θ = 57° from z and φ = 0° from x (x lies along a, and z is normal to a and b). Miller's ratio, the powder's d over the cube of the mean susceptibility of 12.2, is 0.115 pm/V. The run bounds its own numerical error at 0.73 pm/V in an entry of d.", "The remaining notes are on the crystal's structure and ground state.", "In r²SCAN+rVV10, a gap as narrow as this crystal's is often half the real one, or less."]}, "run_times": {"this_property": ["r²SCAN DFPT Raman tensors and χ⁽²⁾ with their ground state (8 atoms, 4×4×4 k-mesh, 7×7×7 k-mesh for the density and further k-points of its own for the field's response): 20 min on 16 vCPUs (AMD EPYC)."]}}